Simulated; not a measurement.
{"fragment": "TiCp", "formula": "TiC5H5", "abbreviations": {"Cp": "cyclopentadienyl, C5H5"}, "face": "C54-TiSi₂(131)", "about": "Part of a network of reactions for the thermal atomic layer deposition of TiSi2 on itself. The slab was cut from the crystal at rev-vdW-DF2's lattice (a = 4.805, b = 8.267, c = 8.541 Å), and is 7.5 Å thick, with its lowest 50% of atoms held and Si and Ti outermost. In rev-vdW-DF2 its surface energy is 10% above that of the lowest face that was tried, (111), at chemical potentials midway between those of the film's equilibria with its two neighbouring solids. In rev-vdW-DF2's tests of this slab with Cl, CO and an adatom, a finer k-mesh than the energies' moved an energy of adsorption by up to 0.01 eV (0.8%), a wider cell (where the site was the same) by 0.008 eV (0.5%), and more held layers by 0.01 eV (0.7%), where the percentages are of those energies' mean size. By rev-vdW-DF2's static energies this ending would take up more Si even at the film's Si-poor limit, so a lone fragment here binds to a face that would probably be partly covered. The film is taken to be this form of the crystal, though it may grow in another, or be amorphous.", "method": "Plane-wave PAW DFT. rev-vdW-DF2 made the structures and vibrations, from starts that learned potentials proposed, and r²SCAN+rVV10, optB88-vdW and RPBE are single points on those structures. optB88-vdW is close kin to rev-vdW-DF2, so their agreement shows little, and RPBE has no dispersion, so it binds large fragments too weakly. A star marks what is adsorbed. Each fragment is alone in its cell on a clean face, where a film that grows is crowded and rough. Energies are electronic, with no zero-point energy unless they say so. The slab is Ti24Si48, with its lowest 36 atoms held, in a cell of 1.11 nm² by 25 Å, with a dipole correction. Its k-mesh is 2×2 shifted for structures and 3×3 shifted for energies, which are extrapolated from a Gaussian smearing of 0.2 eV. Each energy had a search for lower electronic states. rev-vdW-DF2's also tested for a magnet, and the other methods have spin only where it found one. Free molecules and solids were relaxed in rev-vdW-DF2 too, in cells and meshes of their own, and each method has one cutoff for them and the slab. Atoms count as bonded within 1.22 times the sum of their covalent radii plus 0.1 Å, and hollows of different stacking aren't told apart. Wavenumbers are with the slab held still, so by the reduced mass the stretch of a bond to one of its atoms is too low, by up to about half where that atom is much the lighter.", "search": "The learned potential PET-MAD relaxed 112 starts, which were made by docking it at random sites. It then tried 96 changes to the lowest. Another learned potential relaxed 144 more starts. DFT relaxed 5 of the proposed structures.", "known_errors": ["Against 9 binding energies of H, O and small molecules on Ru, Rh and Ir, derived from measurements, the mean absolute error was 0.33 eV (29% of the mean size) in rev-vdW-DF2, 0.49 (43%) in r²SCAN+rVV10, 0.33 (29%) in optB88-vdW and 0.29 (25%) in RPBE. In rev-vdW-DF2, all of them were too strong. RPBE's error is mostly that of NH₃ and two alkanes, which it binds too weakly or not at all. In rev-vdW-DF2, 7 differences between them of over 0.2 eV (0.61 on average) were 25% off, and 100% had the right sign. So rev-vdW-DF2 missed our pass mark (0.2 eV and 25%, with differences under 50% off and 85% right in sign). Trends between faces are barely tested. No measured case had a halogen, a precursor or a large ligand, or was on Mo or a compound.", "In all 26 whole reactions that were checked against tabulated enthalpies (of metal halides, carbonyls and RuO₄), all four methods put the way from the gaseous precursor to the film too far uphill, by a mean 1.6 to 1.9 eV a molecule (47% to 57% of the mean size). Their spread doesn't show this error, and how it's shared among the steps is unknown.", "A random 75 early fragments were searched again, about three times as hard and from another seed. In rev-vdW-DF2 that found a state over 0.1 eV lower (3% of a mean formation energy) in 6 of them, by at most 0.8 eV. The larger ones among them had had about 50 to 65 starts on PET-MAD, where later ones have 112."], "first_starts_that_became_something_else_on_PET-MAD": {"TiH(cyclo[CCHCHCHCH])*": 1}, "formation_energy_eV": {"reaction": "Ti(solid) + 5 CH4(g) → Ti(Cp)* + 7.5 H2(g)", "rev-vdW-DF2": 3.44, "r²SCAN+rVV10": 3.88, "optB88-vdW": 3.39, "RPBE": 4.79, "range": "1.40 eV, 36% of their mean size (0.49 eV without RPBE)", "signs": "agree"}, "in_rev-vdW-DF2": {"bonded": "Ti to 3 Si and 2 Ti; C to 1 Ti", "bonds_to_the_slab_Å": {"Ti1–Si(s)": [2.51, 2.56, 2.64], "Ti1–Ti(s)": [2.87, 3.02], "C10–Ti(s)": [2.56]}, "own_bonds_Å": {"Ti1–C2": 2.36, "Ti1–C4": 2.37, "C2–C4": 1.41, "Ti1–C6": 2.37, "C4–C6": 1.43, "Ti1–C8": 2.36, "C6–C8": 1.41, "Ti1–C10": 2.31, "C2–C10": 1.44, "C8–C10": 1.43}, "bader_charge_e": 0.6, "bader_charges_e": {"Ti1": 1.2, "C2": -0.13, "C4": -0.14, "C6": -0.16, "C8": -0.14, "C10": -0.28}, "work_function_eV": {"clean": 4.38, "with_it": 4.02}, "d_band_centre_of_the_bonded_atoms_when_clean_eV": 0.95, "moment_of_the_cell_μB": 1.07, "largest_move_of_a_slab_atom_Å": 0.27, "wavenumbers_cm-1": "60 77 87 141 155 176 293 301 364 587 593 768 775 817 826 838 872 930 951 997 1040 1052 1104 1227 1326 1350 1401 1413 2852 3123 3127 3136 3146", "poses_and_their_eV_above_it_on_the_structures_mesh": [["Ti to 3 Si and 2 Ti; C to 1 Ti", 0.0], ["Ti to 3 Si and 2 Ti; C to 1 Ti", 0.04], ["Ti to 3 Si and 1 Ti", 0.12], ["Ti to 4 Si and 2 Ti; C to 1 Ti", 0.13]], "structure_Å": "Ti1 0.00 0.00 1.45; C2 -1.74 -0.57 2.94; H3 -2.77 -0.31 2.70; C4 -0.82 0.21 3.66; H5 -1.01 1.20 4.08; C6 0.42 -0.50 3.72; H7 1.33 -0.15 4.21; C8 0.26 -1.72 3.04; H9 1.02 -2.48 2.89; C10 -1.07 -1.76 2.50; H11 -1.57 -2.68 2.12; Si(s) 0.97 -0.98 -0.65; Si(s) -1.83 0.33 -0.43; Si(s) -0.11 2.23 0.21; Ti(s) 2.42 1.04 -0.04; Ti(s) -1.22 -2.14 -0.03"}, "run_times": ["a search for a fragment's poses with the learned potential PET-MAD (83 atoms): 693 s on 16 vCPUs (AMD EPYC).", "relaxations with a learned potential, and not DFT (83 atoms): 21 s on one shared H100.", "rev-vdW-DF2 relaxation of a slab, 6 runs (72 to 83 atoms): 31 to 839 s each on 16 vCPUs (AMD EPYC, Intel Xeon).", "rev-vdW-DF2 single point on a slab, with a search for lower electronic states, 3 runs (72 to 83 atoms): 14 to 382 s each on 16 vCPUs (AMD EPYC, Intel Xeon).", "r²SCAN+rVV10 single point on a slab, with a search for lower electronic states, 2 runs (72 to 83 atoms): 104 to 354 s each on 16 vCPUs (AMD EPYC).", "optB88-vdW single point on a slab, with a search for lower electronic states, 2 runs (72 to 83 atoms): 31 to 252 s each on 16 vCPUs (AMD EPYC).", "RPBE single point on a slab, with a search for lower electronic states, 2 runs (72 to 83 atoms): 40 to 127 s each on 16 vCPUs (AMD EPYC, Intel Xeon).", "rev-vdW-DF2 force constants of an adsorbate by finite differences in the DFT code, 2 runs (83 atoms): 614 to 1,606 s each on 16 vCPUs (AMD EPYC, Intel Xeon)."]}